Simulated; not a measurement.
{"formula": "Y2O2S", "space_group": "P-3m1", "property": "point defect", "of": {"defect": "interstitial H"}, "method": {"name": "r²SCAN supercell at one k-point, searched from several starting structures in PBEsol, corrected for its size, and set against HSE06's band edges", "program": "VASP 6.6.1, with our DFT code for the band edges and the permittivity, and pydefect 0.10.1 for the correction", "known_error": "Hydrogen's levels were 0.07 eV from measured ones on average in eight semiconductors, though in wide gaps it came out deep where a shallow state is also seen; formation energies were 0.5 eV off for Schottky and Frenkel pairs, nearly all in halides, and a like calculation of neutral oxygen vacancies was 0.8 eV off."}, "notes": ["Charges from +1 to −1 were calculated, in a supercell of 60 atoms whose images lie 10.1 Å apart. There, at one mean-value k-point, away from Γ, VASP relaxed eleven defect structures with PBEsol, and then, with r²SCAN, the best at each charge that the defect held. A relaxation stops, often at its first step in the second functional, once it is predicted to gain under 4 meV more in the first or 8 meV in the second, and that gain is counted. One that runs out of steps may have up to 50 meV left. The size correction (after Kumagai and Oba) uses a static permittivity of 13.1 to 13.6 by axis.", "Only its likeliest places were calculated, so a lower one may have been missed. Only the nearest neighbours are listed, so longer bonds may be left out. HSE06 often makes so wide a gap too narrow, by a few tenths of an eV or, in the widest, by over 2 eV, so levels may lie further from one edge or both than is given, and one just inside the true gap may be missed. The edges' error also passes into the formation energies of charged states, and of those with a shallow or localised carrier.", "The remaining notes are on the crystal's structure and ground state.", "The gap in r²SCAN is typically 20 to 30% too narrow, by our tests."], "caution": "Some of these results are doubtful; see the notes after them.", "values": {"host_band_gap_eV": 4.14, "stable_charges": [1, -1], "further_charges_may_be_stable": true, "transition_levels": [{"charges": "+1/-1", "above_valence_band_eV": 2.21, "below_conduction_band_eV": 1.93}], "formation_energy_with_fermi_level_at_valence_band_top_eV": {"+1": -0.44, "-1": 3.98}, "formation_energy_with_fermi_level_in_mid_gap_eV": 1.63, "growth_for_these_energies": {"favours_the_defect": "most", "chemical_potentials_from_elements_at_0_K_eV": {"H": -0.71}, "in_equilibrium_with": ["H₂ gas at 1000 K and 1 bar"]}}, "structure": {"cell": {"a": 3.792, "c": 6.6}, "sites": [["Y", "2d", "1/3", "2/3", 0.2831], ["O", "2d", "1/3", "2/3", 0.6292], ["S", "1a", 0, 0, 0]], "relaxed_in": "r²SCAN", "starting_structure": "a calculated one from the Materials Project"}, "ground_state": {"method": "r²SCAN", "program": "our DFT code", "energy_above_hull_meV_per_atom": 0, "magnetic_order": "none"}, "notes_on_the_results": {"notes": ["Aligned by the mean electrostatic potential, HSE06's valence-band top lies 0.45 eV below r²SCAN's, and its conduction-band bottom 0.27 eV above r²SCAN's, whose gap is 3.42 eV with the supercell's settings. Unless it is said below, a deep level stays put while those edges move, so its depth changes by that edge's shift.", "The level (+1/−1) is where those two charges cross, but the charge 0 may be stable between them, since the search for a trapped electron found only one that has at most a quarter of its orbital on any one atom, and whose depth this method can't give. Such a carrier can still be a small polaron that one atom shares with its neighbours. By r²SCAN or r²SCAN+rVV10, with the self-interaction taken out, most that we examined had over two thirds of their orbital on seven atoms. The charge of −1 may not be stable at all, since the state at a charge of 0 may lie lower.", "At a charge of +1, it has 1 O at 0.99 Å. At a charge of −1, it has 3 Y at 2.28 Å and 6 O at 2.38 to 2.59 Å.", "These further numbers aren't settled. A state at a charge of 0 isn't counted, since a carrier might trap itself more deeply. If it is counted, then by r²SCAN's own states, at +1, 0 and −1, the metastable (+1/0) lies 0.72 eV below the conduction-band bottom. At a charge of 0 the search for a trapped electron found one that is bound by 0.49 eV, but only 21% of it lies on its leading atom. The distortion that traps the electron costs 0.85 eV, so that its light would peak at 2.80 eV.", "H₂ is taken as no richer than at 1000 K and 1 bar, and all else is at 0 K. Steam and hydrogen's other gaseous compounds are counted only as solids at 0 K, so in a crystal that hydrogen reduces easily the true formation energy is higher. With the Fermi level less than 0.44 eV above the valence-band top, or less than 0.16 eV below the conduction-band bottom, its energy is below zero, so it would form until it had pushed the Fermi level back."]}, "run_times": {"this_property": ["Our DFT code, r²SCAN single point (5 atoms, 144 k-points): 5 s on 4 vCPUs (Intel Xeon).", "Our DFT code, HSE06 single point with band energies (5 atoms, 75 k-points, bands at 3 k-points): 10 s on 16 vCPUs (AMD EPYC).", "Our DFT code, r²SCAN single point with band energies (5 atoms, 288 k-points, bands at 4 k-points): 6 s on 4 vCPUs (AMD EPYC).", "Our DFT code, r²SCAN DFPT Γ-point phonons, permittivity and Born charges with their ground state (5 atoms, 144 k-points, further k-points of its own for the field's response): 19 s on 4 vCPUs (AMD EPYC).", "pydefect, finite-size charge corrections, 16 runs: 2 to 4 s each on 4 vCPUs, summing to 40 s.", "Its runs, timed or not, include those on the perfect crystal, and any on an element, but not those behind its hull of competing phases."]}}